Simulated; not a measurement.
{"formula": "Y4NiTeSe2", "space_group": "P2/m", "property": "Bader charges", "method": {"name": "r²SCAN+rVV10, with Bader's analysis of the density", "program": "our DFT code", "known_error": "In our tests on over 100 crystals, our DFT code's and VASP's mean charges of an element differed by 0.01 e in the median, and by about 0.3 e at most, in perchlorates, where our DFT code's match a calculation with all the electrons."}, "notes": ["Sites are numbered by element in the order of the structure's list, and are given only where an element's atoms differ by 0.05 e or more.", "A Bader charge is not an oxidation state: in a salt it's usually smaller, and in an alloy it also counts how the atoms share the space.", "Our own script averages the atoms' charges, and gives any maximum of the density on a bond between two like atoms of a non-metal or metalloid to those atoms.", "Electrons between the atoms, as in an electride, count as an atom's unless the density has a maximum there.", "The values leave out spin–orbit coupling."], "values": {"mean_charges_e": {"Y": 1.67, "Ni": -2.12, "Te": -1.49, "Se": -1.53}, "charges_of_unlike_sites_e": {"Se1": -1.6, "Se2": -1.46}, "mean_basin_volumes_Å3": {"Y": 16.5, "Ni": 30.4, "Te": 37.3, "Se": 32.6}}, "structure": {"cell": {"a": 7.206, "b": 4.011, "c": 7.255, "beta": 108.41}, "sites": [["Y", "2m", 0.2528, 0, 0.774], ["Y", "2n", 0.2295, 0.5, 0.2182], ["Ni", "1a", 0, 0, 0], ["Te", "1f", 0, 0.5, 0.5], ["Se", "1e", 0.5, 0.5, 0], ["Se", "1g", 0.5, 0, 0.5]], "relaxed_in": "r²SCAN+rVV10", "starting_structure": "a calculated one from the Alexandria database"}, "ground_state": {"method": "r²SCAN+rVV10", "program": "our DFT code", "energy_above_hull_meV_per_atom": 97, "magnetic_order": "none"}, "run_times": {"this_property": ["Our DFT code, r²SCAN+rVV10 single point with Bader charges (8 atoms, 420 k-points): 10 s on 16 vCPUs (AMD EPYC)."]}}